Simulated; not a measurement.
{"formula": "InTaO4", "space_group": "P2/c", "property": "Seebeck coefficient against doping and temperature", "of": {"carriers": "holes"}, "method": {"name": "Boltzmann equation at a constant relaxation time, on HSE06's bands with spin–orbit coupling, as our own script fitted them to its levels and r²SCAN's", "program": "The DFT code and BoltzTraP2 26.3.1", "known_error": "In our only tests with gaps over 1 eV in r²SCAN, on three oxides and TiCoSb, whose gaps reach 2.2 eV, it fell short of all 14 measured coefficients, typically by a third."}, "notes": ["BoltzTraP2 interpolated the bands from 439 k-points that symmetry leaves distinct, and misses further points near the edges by about 2 meV.", "Each mass is that of one parabolic band with as many holes and the same conductivity or Seebeck coefficient.", "The values without an axis are for grains of all orientations side by side. In so low a symmetry the axes are the conductivity's principal ones, which are found anew at each doping and temperature.", "While one sign of carrier conducts, the coefficient depends on how the relaxation time changes with energy, and not on its length. The second set of values has scattering in proportion to the density of states, which in doped crystals missed measurements by more, nearly always falling short, and sometimes had the wrong sign.", "Doping only moves the Fermi level in the static crystal's bands, which is crude at 10²¹ per cm³. Phonon drag and polarons are left out, and whether the crystal can be so doped or so heated isn't calculated.", "The remaining notes are on the crystal's structure and ground state.", "In a wide-gap oxide of Ti, V, Nb, Ta, Mo or W, the gap in r²SCAN is typically 0 to 15% below the measured edge of absorption, by our tests."], "caution": "Some of these results are doubtful; see the notes after them.", "values": {"net_doping_per_cm3": [1e+18, 1e+19, 1e+20, 1e+21], "seebeck_coefficient_microvolt_per_K": {"300 K": [689, 491, 301, 155], "600 K": [824, 625, 428, 241], "900 K": [878, 680, 482, 287]}, "seebeck_coefficient_with_scattering_by_density_of_states_microvolt_per_K": {"300 K": [588, 390, 197, 34], "600 K": [715, 517, 320, 138], "900 K": [793, 595, 398, 208]}, "seebeck_coefficient_by_axis_microvolt_per_K": {"best conducting": {"300 K": [690, 493, 302, 154], "600 K": [825, 627, 430, 244], "900 K": [881, 683, 485, 290]}, "second": {"300 K": [703, 506, 316, 170], "600 K": [833, 635, 438, 246], "900 K": [880, 682, 484, 287]}, "third": {"300 K": [672, 474, 284, 139], "600 K": [808, 610, 414, 228], "900 K": [871, 673, 475, 282]}}, "conductivity_over_relaxation_time_1e18_per_ohm_m_s": {"300 K": [0.011, 0.11, 1.1, 8.7], "600 K": [0.0068, 0.068, 0.67, 6.2], "900 K": [0.0051, 0.051, 0.51, 4.9]}, "conductivity_over_relaxation_time_by_axis_1e18_per_ohm_m_s": {"best conducting": {"300 K": [0.014, 0.14, 1.4, 11], "600 K": [0.0084, 0.084, 0.83, 7.7], "900 K": [0.0064, 0.064, 0.64, 6.1]}, "second": {"300 K": [0.01, 0.1, 0.99, 8.4], "600 K": [0.0068, 0.068, 0.68, 6.3], "900 K": [0.0053, 0.053, 0.53, 5.0]}, "third": {"300 K": [0.0099, 0.099, 0.94, 6.9], "600 K": [0.0052, 0.052, 0.51, 4.5], "900 K": [0.0037, 0.037, 0.37, 3.5]}}, "fermi_level_below_the_valence_band_top_eV": {"300 K": [-0.14, -0.08, -0.01, 0.06], "600 K": [-0.36, -0.24, -0.12, 0.0], "900 K": [-0.61, -0.43, -0.25, -0.07]}, "conductivity_mass_in_electron_masses": {"300 K": [2.5, 2.5, 2.6, 3.2], "600 K": [4.1, 4.2, 4.2, 4.6], "900 K": [5.5, 5.5, 5.5, 5.8]}, "seebeck_mass_in_electron_masses": {"300 K": [4.5, 4.6, 4.8, 6.4], "600 K": [6.4, 6.5, 6.5, 6.8], "900 K": [6.6, 6.6, 6.6, 6.6]}, "highest_power_factor_over_relaxation_time_1e10_W_per_m_K2_s": {"300 K": 21, "600 K": 36, "900 K": 40}, "doping_at_that_power_factor_per_cm3": {"300 K": 1e+21, "600 K": 1e+21, "900 K": 1e+21}, "seebeck_coefficient_at_that_power_factor_microvolt_per_K": {"300 K": 155, "600 K": 241, "900 K": 287}, "gap_of_these_bands_eV": 5.32}, "structure": {"cell": {"a": 4.843, "b": 5.799, "c": 5.168, "beta": 91.31}, "sites": [["In", "2e", 0, 0.1772, 0.25], ["Ta", "2f", 0.5, 0.6733, 0.25], ["O", "4g", 0.2404, 0.1202, 0.5994], ["O", "4g", 0.2856, 0.3969, 0.0633]], "relaxed_in": "r²SCAN", "starting_structure": "a measured one from the Crystallography Open Database"}, "ground_state": {"method": "r²SCAN", "program": "dft", "energy_above_hull_meV_per_atom": 0, "magnetic_order": "none"}, "notes_on_the_results": {"notes": ["The bands are r²SCAN's, corrected by a fit to HSE06's own levels at 44 k-points. Near the edges the fit misses a point that is left out of it by about 7 meV, on average.", "The bands have a gap of 5.32 eV, against a gap of 4.26 eV in r²SCAN with spin–orbit coupling.", "Within 0.3 eV of their top, the valence bands have maxima at a point near k = (0.33, 0, −0.26) (2 valleys), at the zone-boundary point k = (0, 0.5, 0) (one valley, 0.07 eV lower) and at the zone-boundary point k = (0.5, 0, 0) (one valley, 0.09 eV lower). Here k is in the reciprocal axes of the conventional cell. Valleys with a barrier of under 15 meV between them count as one.", "The highest power factor is sought among the dopings of 10¹⁷ to 10²¹ per cm³ that give the coefficient the carriers' own sign, and leave the Fermi level within 0.5 eV of the gap. At 300, 600 and 900 K it is still rising at one of those limits."]}, "run_times": {"this_property": ["r²SCAN+SOC single point with band energies, 9 runs (12 atoms, 72 k-points): from 9 s (bands at 4 k-points) to 56 s (bands at 86 k-points) on 16 vCPUs, summing to 3.8 min.", "Gaussian-process model of a hybrid's correction to the bands, 3 runs: 4 s each on 4 vCPUs (Intel Xeon), summing to 12 s.", "HSE06+SOC single point with band energies, 2 runs (12 atoms, 36 k-points, light settings): 3.1 min (bands at 12 k-points) and 4.7 min (bands at 18 k-points) on 16 vCPUs (AMD EPYC).", "BoltzTraP2, band interpolation and Boltzmann transport (12 atoms, 13 bands, 439 irreducible k-points): 33 s on 4 vCPUs (Intel Xeon).", "BoltzTraP2, band interpolation and search for valleys (12 atoms, 13 bands, 439 irreducible k-points): 27 s on 4 vCPUs (Intel Xeon).", "Together these used 3.2 vCPU-hours."]}}